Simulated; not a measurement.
{"formula": "Cs2MnBr4", "space_group": "Pnma", "property": "surface energy and band edges", "of": {"face": "(0 0 1)", "termination": "Cs, with 2 Br at 0.17 Å beneath it as cut"}, "method": {"name": "r²SCAN+U+rVV10 (U = 1.7 eV on Mn) on a slab, with HSE06 for the band edges that are marked so", "program": "dft", "known_error": "Magnets with a gap are untested, and on ten faces of other crystals ionisation energies were on average 0.8 eV too low in r²SCAN and 0.4 eV off in HSE06, and up to 1.7 and 1.1 too low. No slab in those tests had a U."}, "notes": ["The slab was started in the crystal's magnetic order, and no other was tried at the face.", "The band edges are the crystal's own, and leave out the face's states in the gap.", "The moments are sizes, for each element's outermost atoms, however deep those lie. Each is within a sphere whose radius is about 0.4 of its atom's shortest bond, so a change in that bond at the face changes the value by that alone.", "The cut breaks 15.2 Cs–Br (3.59 to 4.43 Å) bonds per nm², for the two new faces together.", "With a U, the d or f electrons at a face may have several states, and no other was sought.", "The slab is bare and stoichiometric. A learned potential (PET-OMat) chose its cut and starting positions, from which r²SCAN+U+rVV10 relaxed it, with its middle held. A reconstruction may have been missed.", "The remaining notes are on the crystal's structure and ground state.", "A real form can lie above another if it is made at high pressure or temperature. DFT can also misrank two forms, as r²SCAN puts rutile above anatase, and hcp Co above bcc.", "In our tests on five chlorides and bromides, the gap in r²SCAN with a U was up to 1.5 eV too narrow.", "r²SCAN+U+rVV10 can choose the wrong magnetic order, or give one to a crystal that really has none."], "caution": "The crystal's structure or ground state is in some doubt; see the notes after the results.", "structure": {"cell": {"a": 10.223, "b": 7.71, "c": 13.523}, "sites": [["Cs", "4c", 0.0232, 0.25, 0.1684], ["Cs", "4c", 0.3709, 0.25, 0.9056], ["Mn", "4c", 0.2704, 0.25, 0.5775], ["Br", "4c", 0.0129, 0.25, 0.8984], ["Br", "4c", 0.1838, 0.25, 0.4045], ["Br", "8d", 0.1706, 0.5101, 0.6556]], "relaxed_in": "r²SCAN+U+rVV10 (U = 1.7 eV on Mn)", "starting_structure": "a measured one from the Crystallography Open Database", "slab": {"atoms": 56, "thickness_A": 27.0, "surface_cell": {"a": 7.71, "b": 10.22, "gamma": 90.0}}}, "values": {"surface_energy_J_per_m2": 0.15, "ionisation_energy_eV": 5.75, "electron_affinity_eV": 1.6, "ionisation_energy_hse06_eV": 6.18, "electron_affinity_hse06_eV": 1.41, "gap_at_face_eV": 3.95, "filled_surface_states_above_valence_top_eV": 0.19, "tensile_surface_stress_averaged_over_directions_N_per_m": 0.1, "outer_atoms_move_out_from_slab_middle_A": {"Cs": 0.01}, "moment_within_spheres_of_topmost_atoms_μB": {"Mn": 4.39}, "their_moment_within_spheres_in_the_crystal_μB": {"Mn": 4.38}}, "ground_state": {"method": "r²SCAN+U+rVV10", "program": "dft", "energy_above_hull_meV_per_atom": 23, "magnetic_order": "antiferromagnetic"}, "notes_on_the_results": {"notes": ["The remaining notes are on the crystal's structure and ground state.", "Another structure of this formula, one built by analogy in space group I4/mmm, lies 12 meV per atom below the crystal."]}, "run_times": {"this_property": ["The learned potential PET-OMat, first guess at the structure, which DFT may not use (28 atoms): 13 s on 4 vCPUs (AMD EPYC).", "The learned potential PET-OMat, screening and relaxations of candidate slabs, 4 runs: from 92 s (at most 96 atoms, 1 face) to 7.7 min (at most 96 atoms, 12 faces) on 16 vCPUs, summing to 15 min.", "r²SCAN+U+rVV10 relaxation in a fixed cell, 7 runs (spin-polarised, cell with vacuum): from 45 s (28 atoms, 6 k-points, 4 steps) to 6.8 min (84 atoms, 6 k-points, 5 steps) on 16 vCPUs (Intel Xeon), summing to 31 min.", "r²SCAN+U+rVV10 single point, 13 runs (spin-polarised): from 20 s (28 atoms, 12 k-points) to 4.0 min (84 atoms, 6 k-points, cell with vacuum) on 16 vCPUs, summing to 19 min.", "r²SCAN+U+rVV10 single point with band energies, 4 runs (spin-polarised): from 19 s (28 atoms, 8 k-points, bands at 1 k-point) to 19 min (84 atoms, 6 k-points, bands at 14 k-points, cell with vacuum) on 16 vCPUs (Intel Xeon), summing to 36 min.", "HSE06 single point with band energies (28 atoms, 4 k-points, bands at 1 k-point, spin-polarised): 64 s on 32 vCPUs (Intel Xeon).", "HSE06 single point, 3 runs (spin-polarised, cell with vacuum): from 2.3 min (28 atoms, 4 k-points) to 5.7 min (56 atoms, 2 k-points) on 16 vCPUs (Intel Xeon), summing to 13 min.", "Together these used 31 vCPU-hours.", "These runs were for 4 cuts of its faces together."]}}